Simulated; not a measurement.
{"material": "amorphous SiO₂/largely crystalline HfO₂ with an oxide layer of 50% Ge and 50% La", "family": "dipole layers between amorphous silica and largely crystalline hafnia", "design": {"dopant": "Ge", "codopant": "La", "share": 50}, "added_cations_1e14_per_cm2": {"Ge": 3.63, "La": 3.63}, "method": "Learned potentials made this structure. NEP89 quenched the two films, and PET-MAD relaxed them, and then, with every mass set to 25 u, melted the middle of the stack at 5000 K, held it at 3200 K for 4.5 ps, cooled it to 1400 K in 9 ps and then to 100 K, and relaxed it. r²SCAN at 500 eV (PAW, Γ point, dipole correction) then relaxed it for up to 12 steps, towards 0.12 eV/Å. Atoms tagged 0 stayed where the potentials put them, and those tagged 2 moved as one body. The undoped stacks' and crystalline oxides' values were calculated beforehand in the DFT code, with the same PAW files. A threshold shift is the vacuum step of a blank, which is the same stack with a layer of HfO₂, less this stack's.", "check_against_measurements": "This method missed its check: for six elements, differences between mean shifts were 0.32 V off, where 0.25 was allowed and predicting no change gives 0.44. That supports a large change's direction, and not its size. The other quantities are unchecked. No measured shift was compared for Ge.", "limits": "There is no silicon channel, gate metal or fixed charge, and the layer was put at the interface by hand. The potentials have no explicit long-range electrostatics. PET-MAD's energies favour large dipoles more than r²SCAN's do, so it probably exaggerates differences between layers. The slab's free faces can set its gap. The melt's height is fixed by an assumed volume for each oxide, which the added thickness mostly repeats.", "note": "This is one small glass. Its step scatters from glass to glass by 0.6 to 1.2 V, depending on the layer, so only the mean of many is a prediction. A state's shares are as the DFT code divides it among the atoms, and another division would give other shares.", "zero_of_the_shifts": "The blank only adds HfO₂ to HfO₂, which should shift nothing, yet its vacuum step lies 0.26 ± 0.05 V from that of the stack with no layer, for an unknown cause. So the zero of these shifts is unsure by about that much, and those from the blank were mostly more negative than the measured ones.", "threshold_shift_of_all_cells_V": {"mean": -0.325, "standard_error": 0.071, "cells": 128, "mean_from_the_stack_with_no_layer": -0.06}, "r2SCAN": {"vacuum_step_hafnia_less_silica_eV": -2.392, "slab_gap_eV": 3.078, "highest_filled_state_shares": {"O": 0.94, "Si": 0.01, "Hf": 0.0, "Ge": 0.05, "La": 0.0}, "lowest_empty_state_shares": {"O": 0.42, "Si": 0.0, "Hf": 0.56, "Ge": 0.02, "La": 0.01}, "threshold_shift_V": 0.774, "largest_force_left_eV_per_angstrom": 0.093, "dopants": {"Ge": {"effective_coordination_number": 4.09, "oxygen_bond_angstrom": 1.769, "share_of_its_oxygens_on_Si": 0.27, "share_of_its_oxygens_on_Hf": 0.6}, "La": {"effective_coordination_number": 5.34, "oxygen_bond_angstrom": 2.418, "share_of_its_oxygens_on_Si": 0.57, "share_of_its_oxygens_on_Hf": 0.52}}, "Si_O_Si_bridges": 41, "oxygens_on_one_Si": 14, "O_O_bonds": 0}, "structure_from_the_learned_potentials": {"cell_angstrom": [10.5, 10.5, 29.0], "elements": "O O O O Si O Si O O O O O Si O O Si Si Si O Si Si O O O Si O Si O O Si O O O Si O O O O O Si Si O O Si O O O O O Si Si O O O O O O Si Si O Si O O O Si Si O O Si O O Si O O Hf Hf O O O O O O O O O Hf Hf O Hf O Hf Hf Hf Hf O O Hf O Hf O O O O O O O O Hf Hf O Hf Hf Hf O O O Hf O O O O O O Hf O Hf O O O O O O Hf Hf O O O Hf O O O O Hf Hf Ge O O O Ge O O La O O La O La Ge O Ge La O O O O O", "tags": "1011000011011110101110010000111011011111000100010111010000001110010100101121121211222112121112222122121112122222112222212112111112122121111222121111111111111111111111", "positions_angstrom": [[4.641, 7.881, 10.126], [8.443, 6.073, 7.64], [8.169, 5.065, 17.222], [5.182, 10.226, 11.448], [9.724, 2.888, 8.122], [2.887, 0.908, 7.826], [4.263, 3.494, 6.794], [10.034, 6.24, 5.63], [0.903, 9.154, 9.885], [6.153, 4.366, 13.108], [4.219, 4.968, 6.127], [9.116, 6.386, 10.302], [3.644, 1.743, 9.008], [4.235, 5.276, 10.44], [8.925, 6.51, 13.028], [7.697, 0.242, 5.651], [7.566, 3.623, 13.268], [8.454, 5.959, 6.007], [6.625, 1.936, 10.699], [9.11, 5.844, 14.502], [7.133, 6.195, 16.687], [3.634, 6.554, 7.989], [2.22, 6.694, 5.824], [8.666, 4.306, 14.303], [1.938, 1.7, 6.74], [7.77, 4.581, 5.417], [6.352, 8.117, 5.911], [4.83, 7.526, 5.767], [7.579, 4.328, 9.578], [5.942, 0.507, 10.232], [7.327, 2.112, 13.898], [3.028, 2.708, 6.038], [8.925, 8.768, 8.755], [8.774, 5.366, 9.076], [8.655, 2.882, 6.934], [9.014, 2.134, 9.434], [5.241, 8.028, 12.792], [4.033, 10.377, 15.935], [3.173, 1.994, 10.504], [7.918, 2.92, 10.373], [7.491, 9.409, 8.294], [9.236, 10.458, 5.208], [0.541, 7.594, 7.725], [1.626, 8.115, 10.92], [6.641, 9.567, 5.179], [3.904, 3.24, 8.386], [10.012, 4.357, 8.756], [6.978, 9.924, 9.706], [6.643, 8.289, 7.494], [3.744, 6.564, 9.626], [5.498, 9.77, 16.282], [0.423, 7.616, 11.882], [7.672, 0.173, 7.285], [8.413, 8.597, 11.793], [0.144, 10.117, 7.492], [0.609, 8.67, 5.324], [5.844, 3.1, 6.623], [0.024, 8.908, 8.573], [0.727, 7.261, 6.125], [7.322, 1.73, 5.099], [9.342, 7.303, 11.64], [2.925, 4.58, 13.695], [2.205, 6.861, 10.108], [1.306, 0.767, 5.568], [0.179, 10.134, 5.862], [4.486, 8.726, 11.515], [0.671, 2.4, 7.54], [5.623, 5.708, 16.432], [3.73, 6.478, 6.391], [7.495, 7.1, 5.365], [5.017, 0.872, 8.995], [7.357, 3.101, 6.006], [7.575, 5.291, 19.742], [2.238, 1.991, 19.821], [7.43, 7.114, 23.473], [1.255, 3.72, 19.665], [2.279, 8.805, 20.239], [8.578, 1.864, 23.901], [5.007, 3.802, 18.237], [8.904, 3.616, 22.088], [7.508, 2.084, 19.741], [1.983, 7.684, 17.909], [3.328, 5.361, 23.898], [0.93, 3.612, 21.895], [0.891, 8.864, 23.853], [1.2, 0.233, 19.761], [9.032, 1.875, 18.496], [8.579, 8.862, 23.901], [6.139, 3.606, 19.844], [6.178, 3.616, 21.888], [1.112, 7.681, 16.072], [3.581, 8.84, 18.762], [3.741, 5.344, 17.956], [7.43, 3.614, 23.474], [3.334, 8.868, 23.897], [6.137, 8.866, 23.842], [4.77, 8.866, 22.368], [10.012, 3.728, 18.488], [10.021, 8.865, 22.379], [3.333, 1.865, 23.897], [9.331, 0.452, 15.063], [3.649, 3.614, 22.08], [8.133, 2.355, 16.766], [2.251, 3.772, 17.806], [2.788, 5.772, 16.196], [3.654, 7.115, 22.088], [7.29, 7.386, 17.844], [4.769, 1.866, 22.367], [7.433, 0.113, 23.474], [0.889, 1.866, 23.856], [10.021, 1.866, 22.38], [2.183, 3.613, 23.478], [6.507, 0.058, 19.765], [0.086, 0.69, 17.789], [8.902, 7.118, 22.083], [6.133, 5.365, 23.845], [2.183, 7.114, 23.478], [6.18, 7.113, 21.886], [0.932, 7.117, 21.894], [9.907, 8.586, 16.612], [3.653, 0.117, 22.081], [5.088, 5.376, 20.299], [0.965, 2.268, 15.597], [2.188, 0.114, 23.479], [5.027, 8.959, 20.242], [6.244, 7.089, 19.763], [10.327, 5.349, 20.305], [10.226, 1.7, 20.213], [5.096, 1.745, 20.138], [0.885, 5.369, 23.846], [10.276, 8.974, 19.908], [8.575, 5.367, 23.897], [4.767, 5.364, 22.37], [2.236, 3.854, 15.44], [6.137, 1.867, 23.841], [7.503, 8.704, 19.994], [2.345, 5.532, 19.589], [1.046, 7.13, 19.773], [4.639, 7.127, 18.454], [8.906, 0.114, 22.088], [0.932, 0.114, 21.898], [6.181, 0.114, 21.888], [8.922, 8.678, 18.351], [10.017, 5.368, 22.373], [2.882, 9.924, 14.597], [0.048, 6.126, 15.192], [5.664, 8.332, 15.622], [5.419, 10.046, 17.939], [0.308, 0.73, 16.004], [6.714, 0.094, 15.548], [3.835, 2.963, 15.776], [7.305, 8.715, 13.71], [1.346, 9.875, 15.609], [2.857, 8.777, 11.753], [3.75, 1.852, 17.762], [2.72, 8.122, 14.762], [4.101, 3.553, 11.872], [9.089, 5.252, 18.77], [8.064, 0.024, 18.366], [7.882, 1.42, 15.374], [4.436, 6.331, 14.445], [9.95, 6.78, 18.437], [2.55, 10.438, 18.265], [2.974, 0.573, 13.416], [8.384, 3.368, 11.864], [7.854, 6.681, 15.252]]}, "structure_after_r2SCAN": {"cell_angstrom": [10.5, 10.5, 29.0], "elements": "O O O O Si O Si O O O O O Si O O Si Si Si O Si Si O O O Si O Si O O Si O O O Si O O O O O Si Si O O Si O O O O O Si Si O O O O O O Si Si O Si O O O Si Si O O Si O O Si O O Hf Hf O O O O O O O O O Hf Hf O Hf O Hf Hf Hf Hf O O Hf O Hf O O O O O O O O Hf Hf O Hf Hf Hf O O O Hf O O O O O O Hf O Hf O O O O O O Hf Hf O O O Hf O O O O Hf Hf Ge O O O Ge O O La O O La O La Ge O Ge La O O O O O", "tags": "1011000011011110101110010000111011011111000100010111010000001110010100101121121211222112121112222122121112122222112222212112111112122121111222121111111111111111111111", "positions_angstrom": [[4.58, 7.92, 10.067], [8.443, 6.073, 7.64], [8.056, 4.948, 17.026], [5.133, 10.222, 11.415], [9.724, 2.888, 8.122], [2.887, 0.908, 7.826], [4.263, 3.494, 6.794], [10.034, 6.24, 5.63], [0.881, 9.138, 9.901], [6.049, 4.4, 13.028], [4.219, 4.968, 6.127], [9.089, 6.383, 10.264], [3.655, 1.729, 8.979], [4.239, 5.307, 10.428], [8.827, 6.448, 12.937], [7.697, 0.242, 5.651], [7.43, 3.598, 13.192], [8.454, 5.959, 6.007], [6.589, 1.925, 10.661], [8.969, 5.77, 14.4], [6.986, 6.06, 16.534], [3.634, 6.554, 7.989], [2.22, 6.694, 5.824], [8.526, 4.233, 14.247], [1.938, 1.7, 6.74], [7.77, 4.581, 5.417], [6.352, 8.117, 5.911], [4.83, 7.526, 5.767], [7.56, 4.309, 9.535], [5.918, 0.491, 10.206], [7.102, 2.1, 13.802], [3.028, 2.708, 6.038], [8.925, 8.771, 8.757], [8.759, 5.351, 9.056], [8.655, 2.882, 6.934], [9.008, 2.127, 9.425], [5.182, 7.986, 12.716], [3.836, 10.206, 15.806], [3.134, 1.919, 10.459], [7.886, 2.903, 10.333], [7.491, 9.409, 8.294], [9.236, 10.458, 5.208], [0.541, 7.594, 7.725], [1.588, 8.077, 10.914], [6.641, 9.567, 5.179], [3.904, 3.24, 8.386], [10.012, 4.357, 8.756], [6.964, 9.906, 9.711], [6.643, 8.289, 7.494], [3.716, 6.573, 9.609], [5.324, 9.649, 16.127], [0.396, 7.552, 11.878], [7.672, 0.173, 7.285], [8.433, 8.598, 11.776], [0.144, 10.117, 7.492], [0.609, 8.67, 5.324], [5.844, 3.1, 6.623], [0.024, 8.908, 8.573], [0.727, 7.261, 6.125], [7.322, 1.73, 5.099], [9.314, 7.276, 11.602], [2.803, 4.486, 13.541], [2.172, 6.834, 10.094], [1.306, 0.767, 5.568], [0.179, 10.134, 5.862], [4.435, 8.727, 11.468], [0.671, 2.4, 7.54], [5.484, 5.55, 16.295], [3.73, 6.478, 6.391], [7.495, 7.1, 5.365], [5.024, 0.86, 8.949], [7.357, 3.101, 6.006], [7.425, 5.105, 19.547], [2.085, 1.819, 19.647], [7.29, 6.928, 23.296], [1.102, 3.548, 19.472], [2.149, 8.619, 20.083], [8.438, 1.678, 23.724], [4.869, 3.612, 18.076], [8.764, 3.43, 21.911], [7.371, 1.896, 19.619], [1.814, 7.545, 17.741], [3.188, 5.175, 23.722], [0.79, 3.426, 21.718], [0.751, 8.678, 23.677], [1.048, 0.062, 19.589], [8.867, 1.7, 18.34], [8.439, 8.676, 23.724], [5.998, 3.418, 19.67], [6.038, 3.43, 21.712], [0.964, 7.596, 15.905], [3.426, 8.669, 18.59], [3.613, 5.153, 17.763], [7.29, 3.428, 23.298], [3.194, 8.682, 23.721], [5.997, 8.68, 23.666], [4.63, 8.68, 22.191], [9.851, 3.554, 18.304], [9.881, 8.679, 22.202], [3.193, 1.679, 23.72], [9.1, 0.406, 14.926], [3.509, 3.428, 21.903], [7.836, 2.239, 16.7], [2.094, 3.609, 17.641], [2.651, 5.632, 16.036], [3.514, 6.929, 21.911], [7.126, 7.234, 17.7], [4.629, 1.68, 22.191], [7.293, -0.073, 23.298], [0.749, 1.68, 23.679], [9.881, 1.68, 22.203], [2.043, 3.427, 23.301], [6.362, -0.118, 19.598], [-0.07, 0.561, 17.606], [8.762, 6.932, 21.906], [5.993, 5.179, 23.668], [2.043, 6.928, 23.302], [6.04, 6.927, 21.71], [0.792, 6.931, 21.717], [9.743, 8.482, 16.462], [3.513, -0.069, 21.904], [4.95, 5.188, 20.13], [0.813, 2.147, 15.437], [2.048, -0.072, 23.303], [4.877, 8.777, 20.068], [6.084, 6.917, 19.588], [10.18, 5.166, 20.128], [10.079, 1.53, 20.045], [4.946, 1.568, 19.966], [0.745, 5.183, 23.67], [10.137, 8.809, 19.745], [8.435, 5.181, 23.721], [4.627, 5.178, 22.193], [2.1, 3.734, 15.254], [5.997, 1.681, 23.665], [7.353, 8.532, 19.844], [2.194, 5.361, 19.412], [0.91, 6.956, 19.595], [4.461, 6.941, 18.306], [8.766, -0.072, 21.912], [0.792, -0.072, 21.722], [6.041, -0.072, 21.712], [8.772, 8.514, 18.199], [9.877, 5.182, 22.197], [2.714, 9.82, 14.414], [-0.093, 6.044, 15.077], [5.551, 8.204, 15.513], [5.255, 9.911, 17.784], [0.123, 0.619, 15.815], [6.494, 0.022, 15.382], [3.696, 2.872, 15.635], [7.244, 8.672, 13.623], [1.121, 9.751, 15.357], [2.813, 8.743, 11.752], [3.586, 1.678, 17.589], [2.583, 8.015, 14.619], [4.025, 3.511, 11.761], [8.943, 5.084, 18.584], [7.911, -0.146, 18.21], [7.649, 1.366, 15.257], [4.333, 6.24, 14.292], [9.792, 6.627, 18.29], [2.375, 10.258, 18.102], [2.855, 0.534, 13.31], [8.309, 3.354, 11.832], [7.697, 6.597, 15.12]]}, "run_times": ["melt and quench of 2 cells with the learned potential PET-MAD, 64 runs (166 atoms): 2,904 to 7,029 s each on 4 vCPUs (AMD EPYC, Intel Xeon).", "r²SCAN relaxation, 128 runs (166 atoms): 100 to 1,535 s each on 16 vCPUs (AMD EPYC, Intel Xeon).", "HSE06 single point, 4 runs (166 atoms): 404 to 807 s each on 16 vCPUs (AMD EPYC, Intel Xeon)."]}